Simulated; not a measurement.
{"formula": "CaAu12", "space_group": "I4/mmm", "property": "relaxed structure and formation energy", "method": {"name": "r²SCAN", "program": "dft", "known_error": "On alloys and other crystals with few anions or none in our tests, it missed measured formation enthalpies by 0.05 eV per atom and volumes by 1.5% on average. Its competing phases and elements may have used any of our builds. Put on one zero, their energies agreed within 0.13 meV per atom in nine of ten, but about one magnetic run in fifty ended in another state."}, "notes": ["A learned potential took the relaxation's first steps, and DFT finished it. No distortion of lower symmetry was looked for, except any that an order of spins or orbitals brings, so the crystal may be unstable against one.", "The values with spin–orbit coupling rest on a further run, with no atom moved. All the others leave it out.", "The hull is built from a list of measured and predicted phases of these elements, in the same method. Most of those were relaxed by a learned potential and then loosely by DFT, which in a few left the potential's cell as it was.", "In our tests the cohesive energies of 22 transition metals missed by 0.4 eV per atom on average, and a compound carries its elements' errors in proportion.", "The states at the Fermi level are averaged over about 0.1 eV.", "A label such as Au1 counts that element's sites, in the structure's order.", "The formation energy is relative to fcc Ca and fcc Au.", "Our list of phases has no other structure of this formula, so none was compared."], "structure": {"cell": {"a": 9.345, "c": 5.716}, "sites": [["Ca", "2a", 0, 0, 0], ["Au", "8f", 0.25, 0.25, 0.25], ["Au", "8i", 0.3449, 0, 0], ["Au", "8j", 0.2837, 0.5, 0]], "relaxed_in": "r²SCAN", "before_relaxation": {"source": "a calculated one from the Alexandria database", "space_group": "I4/mmm", "cell": {"a": 9.477, "c": 5.726}, "sites": [["Ca", "2a", 0, 0, 0], ["Au", "8f", 0.25, 0.25, 0.25], ["Au", "8i", 0.3466, 0, 0], ["Au", "8j", 0.2845, 0.5, 0]]}}, "values": {"formation_energy_eV_per_atom": -0.18, "energy_above_hull_meV_per_atom": 30, "cohesive_energy_eV_per_atom": 3.5, "band_gap_eV": 0.0, "states_at_fermi_level_per_eV_per_atom": 0.23, "unenhanced_sommerfeld_coefficient_mJ_per_K2_per_mol_of_atoms": 0.55, "density_g_per_cm3": 15.99, "volume_Å3_per_atom": 19.2, "magnetic_order": "none", "formation_energy_with_spin_orbit_eV_per_atom": -0.18, "band_gap_with_spin_orbit_eV": 0.0, "states_at_fermi_level_with_spin_orbit_per_eV_per_atom": 0.25, "dimensions_of_bonding": 3, "is_polar": false, "nearest_neighbours_Å": {"Au–Au": 2.76, "Ca–Au": 3.22}, "neighbours": {"Ca": "20 Au (4 at 3.22, 8 at 3.50 and 8 at 3.60 Å)", "Au1": "10 Au (4 at 2.76, 2 at 2.86 and 4 at 2.88 Å) and 2 Ca at 3.60 Å [icosahedron]", "Au2": "13 Au (9 at 2.88 to 3.10 and 4 at 3.52 Å) and 1 Ca at 3.22 Å", "Au3": "10 Au at 2.76 to 3.10 Å and 2 Ca at 3.50 Å [distorted icosahedron]"}, "lowest_mixture_of_other_formulas": [{"formula": "CaAu6", "space_group": "C2/c", "share_of_atoms": 0.538, "formation_energy_eV_per_atom": -0.388, "structure_is_from": "OQMD"}, {"formula": "Au", "share_of_atoms": 0.462}], "energy_above_that_mixture_meV_per_atom": 30}, "notes_on_the_results": {"notes": ["The relaxed crystal is itself among the listed phases, one from Alexandria.", "No lower state came from starting with parallel spins."]}, "run_times": {"relaxation_and_ground_state": ["The learned potential PET-MAD, first guess at the structure, which DFT may not use (13 atoms): 15 s on 4 vCPUs (AMD EPYC).", "r²SCAN single point, 5 runs (13 atoms): from 9 s (160 k-points, spin-polarised, light settings) to 29 s (360 k-points) on 4 vCPUs, summing to 80 s.", "r²SCAN relaxation (13 atoms, 160 k-points, 6 steps): 34 s on 4 vCPUs (Intel Xeon 6975P-C).", "r²SCAN single point with band energies (13 atoms, 180 k-points, bands at 94 k-points): 37 s on 4 vCPUs (Intel Xeon 6975P-C).", "r²SCAN single point with density of states (13 atoms, 81 k-points, 648-point k-mesh for the density of states): 36 s on 4 vCPUs (Intel Xeon Platinum 8488C).", "r²SCAN+SOC single point with density of states (13 atoms, 81 k-points, 648-point k-mesh for the density of states): 89 s on 4 vCPUs (Intel Xeon 6975P-C).", "Together these used 19 vCPU-minutes."]}}